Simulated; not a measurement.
{"material": "amorphous C₅₆B₄₄ at 2.977 g/cm³", "family": "covalent amorphous films", "design": {"base": "B", "second": "C", "second_percent": 56, "third": null, "third_percent": 0, "fourth": null, "fourth_percent": 0, "packing": 100}, "nominal_atomic_percent": {"B": 44.0, "C": 56.0}, "method": "One cell of this glass, which learned potentials quenched from the melt and DFT then relaxed. One cell's values scatter about the glass's. Springs hindered gas molecules from forming while it was hot, and where there is Si they also hinder any O from bonding to C or H. The density is an input. So fast a quench leaves far more dangling bonds than a real film has, and the composition may really crystallise or unmix. VASP then calculated the cells in r²SCAN+rVV10 at one k-point, without spin. A cell counts as relaxed if no force is over 0.15 eV/Å. A learned potential proposes how the ions follow a strain or a field, and directions in which it slides are pinned. That can leave one cell's modulus a fifth too high. The moduli are Voigt's averages, an upper bound. Neighbours are counted within 0.4 Å of the sum of their covalent radii but not across four-membered rings, and their means are over the atoms other than hydrogen. The mean bond length averages each kind of bond's median, and leaves out bonds to hydrogen. The formation energy is from the elements' crystals and molecules, whose runs had their own cutoff and k-meshes, with no correction. The electrons' responses are plain r²SCAN's. The spectrum is of independent electrons on a finer mesh, with the empty bands raised by HSE06's shift. The index is at 633 nm, from ε∞ in a finite field, with that spectrum's dispersion. A defect's absorption can pull a cell's index below √ε∞.", "check_against_measurements": {"summary": "Against measurements on deposited films, at their measured densities, this method's mean error, and its root-mean-square error in a change, were: Young's modulus 15% high and 31% (9 cases, and 4 with no value); index 31% high and 76% (10 cases, and 7 with no value); dielectric constant κ 4% low and 23% (13 cases, and 1 with no value). Over amorphous materials of all sorts, they were 1% high and 2% for 50 bond lengths, and 1% high and 13% for 53 coordination numbers. The index did no better than predicting no change. No formation energy or thermal conductivity was compared.", "properties": {"Young's modulus": {"bar": "missed, with an error in a change of 31%, against a bar of 22% and 143% for predicting no change", "least_change_taken_as_resolved": "37%"}, "dielectric constant κ": {"bar": "missed, with an error in a change of 23%, against a bar of 15% and 40% for predicting no change", "least_change_taken_as_resolved": "27%"}, "mean bond length": {"bar": "missed, with an error in a change of 2.7% among films, against a bar of 2% and 22% for predicting no change", "least_change_taken_as_resolved": "4%"}, "mean coordination number": {"bar": "missed, with an error in a change of 13% (15% among films), against a bar of 10% and 69% for predicting no change", "least_change_taken_as_resolved": "17%"}}, "failed": {"refractive index": "an error in a change of 76%, against a bar of 3.5% and 18% for predicting no change"}}, "atoms_in_the_cell": {"B": 44, "C": 56}, "density_g_per_cm3": 2.977, "youngs_modulus_gpa": 538.027, "mean_coordination": 4.46, "mean_bond_length_angstrom": 1.62, "formation_energy_ev_per_atom": 0.484, "pressure_gpa": 23.723, "bulk_modulus_gpa": 356.226, "shear_modulus_gpa": 215.508, "hse06_gap_between_levels_at_gamma_ev": 0.6, "failures": ["It gave no response to a field. Its ε∞ was very uneven or far too large, as a level in the gap can make it, and is left out."], "structure_from_the_learned_potential": {"cubic_cell_side_angstrom": 8.62, "positions_angstrom": {"B": [[1.053, 2.155, 6.142], [0.615, 4.663, 4.87], [6.815, 0.916, 5.106], [5.026, 0.77, 5.899], [1.272, 7.441, 3.848], [5.032, 4.622, 6.409], [2.696, 8.271, 5.144], [2.613, 3.81, 7.757], [2.051, 0.625, 0.364], [3.97, 8.496, 3.761], [3.211, 1.118, 2.589], [2.486, 2.681, 6.657], [7.403, 2.656, 2.868], [2.939, 5.949, 1.262], [5.105, 6.322, 3.104], [5.571, 5.676, 0.355], [5.624, 8.455, 4.411], [3.716, 2.601, 1.815], [1.397, 0.771, 3.047], [3.715, 3.667, 0.419], [1.06, 2.976, 7.828], [7.096, 3.452, 8.033], [7.741, 6.63, 3.832], [5.634, 5.511, 4.418], [5.287, 4.656, 2.628], [2.091, 3.073, 0.737], [4.069, 2.788, 7.537], [1.988, 6.792, 8.375], [3.011, 5.5, 8.049], [8.294, 1.716, 4.173], [2.714, 6.617, 4.141], [8.023, 0.532, 6.993], [4.236, 7.872, 0.638], [1.445, 3.447, 4.056], [8.336, 1.394, 1.127], [6.572, 7.179, 2.493], [2.892, 2.246, 5.018], [1.001, 7.014, 5.735], [7.015, 5.346, 6.417], [6.001, 0.948, 1.934], [2.335, 5.1, 6.482], [7.21, 3.302, 5.347], [2.019, 5.063, 3.775], [3.173, 3.826, 4.066]], "C": [[7.882, 8.425, 0.807], [8.614, 7.551, 4.706], [3.777, 7.103, 3.074], [0.922, 5.508, 6.131], [0.597, 6.361, 0.416], [6.131, 7.873, 7.742], [4.427, 5.604, 5.405], [8.39, 6.621, 7.922], [0.14, 7.315, 1.516], [6.205, 3.17, 0.68], [7.958, 5.029, 4.088], [2.306, 8.559, 1.747], [5.006, 0.96, 3.15], [1.306, 4.106, 1.603], [3.301, 7.417, 1.716], [1.713, 8.285, 6.4], [0.666, 0.695, 6.211], [8.343, 0.331, 5.052], [4.555, 2.182, 5.314], [1.095, 1.841, 0.283], [8.402, 5.409, 7.077], [3.099, 5.21, 5.033], [5.146, 2.299, 3.91], [2.538, 0.936, 4.132], [0.271, 2.992, 5.133], [7.703, 4.985, 1.729], [6.861, 4.811, 4.994], [5.087, 3.127, 6.377], [0.248, 4.85, 0.745], [4.675, 6.903, 5.962], [6.651, 2.336, 4.243], [2.12, 5.091, 2.251], [2.374, 8.175, 7.724], [4.52, 1.323, 8.098], [6.578, 2.843, 6.708], [1.15, 7.948, 2.436], [6.924, 2.144, 1.498], [7.696, 7.915, 7.923], [4.267, 8.145, 5.427], [8.001, 4.126, 2.907], [4.042, 5.169, 0.538], [8.515, 4.153, 8.051], [5.638, 0.676, 7.385], [6.487, 8.24, 1.409], [0.351, 1.82, 2.649], [6.176, 7.065, 3.967], [5.656, 6.807, 6.899], [4.797, 2.518, 0.465], [5.846, 5.454, 7.393], [7.815, 6.404, 2.22], [0.69, 3.304, 2.69], [6.26, 4.607, 1.346], [4.395, 3.443, 3.097], [3.52, 0.272, 8.354], [5.643, 7.379, 0.455], [6.771, 1.418, 6.86]]}}, "structure_relaxed_by_dft": {"cubic_cell_side_angstrom": 8.62, "positions_angstrom": {"B": [[1.05, 2.169, 6.158], [0.597, 4.664, 4.845], [6.801, 0.874, 4.961], [4.949, 0.782, 5.873], [1.26, 7.529, 3.911], [5.062, 4.624, 6.374], [2.665, 8.289, 5.13], [2.682, 3.826, 7.751], [2.078, 0.707, 0.437], [3.945, 8.535, 3.712], [3.211, 1.123, 2.589], [2.44, 2.827, 6.589], [7.325, 2.695, 2.862], [3.0, 5.93, 1.36], [5.106, 6.306, 3.103], [5.586, 5.69, 0.319], [5.567, 8.452, 4.4], [3.758, 2.596, 1.823], [1.338, 0.746, 3.083], [3.743, 3.658, 0.438], [1.076, 3.014, 7.8], [7.119, 3.449, 8.041], [7.701, 6.636, 3.861], [5.634, 5.512, 4.461], [5.307, 4.649, 2.635], [2.129, 3.078, 0.736], [4.071, 2.792, 7.509], [2.028, 6.833, 8.425], [3.03, 5.56, 8.053], [8.295, 1.722, 4.152], [2.69, 6.604, 4.075], [8.017, 0.518, 6.975], [4.241, 7.908, 0.646], [1.434, 3.413, 4.052], [8.348, 1.392, 1.116], [6.618, 7.194, 2.499], [2.859, 2.264, 4.995], [0.928, 6.99, 5.826], [7.063, 5.277, 6.419], [5.989, 0.945, 1.924], [2.336, 4.938, 6.433], [7.228, 3.275, 5.35], [2.022, 5.022, 3.789], [3.212, 3.804, 4.057]], "C": [[7.903, 8.435, 0.801], [8.586, 7.525, 4.773], [3.771, 7.096, 3.066], [0.959, 5.483, 6.131], [0.62, 6.368, 0.423], [6.137, 7.872, 7.734], [4.407, 5.616, 5.41], [8.405, 6.621, 7.913], [0.146, 7.331, 1.521], [6.219, 3.205, 0.658], [7.958, 5.059, 4.074], [2.295, 8.576, 1.761], [5.0, 0.963, 3.129], [1.304, 4.094, 1.612], [3.284, 7.441, 1.687], [1.718, 8.258, 6.409], [0.686, 0.716, 6.229], [8.297, 0.324, 5.1], [4.526, 2.196, 5.289], [1.061, 1.839, 0.237], [8.417, 5.384, 7.09], [3.108, 5.131, 5.029], [5.145, 2.289, 3.898], [2.53, 0.947, 4.121], [0.258, 2.959, 5.119], [7.714, 4.988, 1.727], [6.844, 4.787, 5.006], [5.099, 3.134, 6.377], [0.266, 4.853, 0.756], [4.647, 6.911, 5.997], [6.638, 2.287, 4.251], [2.142, 5.072, 2.281], [2.42, 8.206, 7.729], [4.509, 1.362, 8.047], [6.571, 2.815, 6.714], [1.131, 7.934, 2.47], [6.917, 2.135, 1.48], [7.714, 7.901, 7.926], [4.217, 8.151, 5.442], [7.966, 4.11, 2.898], [4.03, 5.172, 0.532], [8.535, 4.152, 8.052], [5.664, 0.673, 7.349], [6.493, 8.248, 1.4], [0.327, 1.785, 2.64], [6.159, 7.08, 3.958], [5.648, 6.816, 6.891], [4.837, 2.509, 0.46], [5.873, 5.448, 7.38], [7.83, 6.401, 2.217], [0.684, 3.279, 2.701], [6.241, 4.594, 1.348], [4.419, 3.436, 3.08], [3.535, 0.309, 8.352], [5.642, 7.382, 0.449], [6.801, 1.448, 7.01]]}}, "run_times": ["melt and quenches on learned NEPs in LAMMPS, and an anneal on PET-MAD-S 1.6, 6 runs (100 atoms): 3,444 to 10,691 s each on 4 vCPUs (AMD EPYC, Intel Xeon).", "r²SCAN+rVV10 relaxation in VASP, 6 runs (100 atoms): 291 to 800 s each on 16 vCPUs (AMD EPYC, Intel Xeon).", "r²SCAN response to a field in VASP, 3 runs (100 atoms): 370 to 783 s each on 16 vCPUs (AMD EPYC, Intel Xeon).", "r²SCAN+rVV10 force constants in VASP, with no result, 2 runs: 164 to 336 s each on 16 vCPUs (AMD EPYC, Intel Xeon).", "r²SCAN+rVV10 elastic constants in VASP, 5 runs (100 atoms): 418 to 1,608 s each on 16 vCPUs (AMD EPYC, Intel Xeon).", "HSE06 levels in VASP, 4 runs (100 atoms): 47 to 64 s each on 16 vCPUs (AMD EPYC, Intel Xeon).", "r²SCAN optical spectrum in VASP, 4 runs (100 atoms): 152 to 222 s each on 16 vCPUs (AMD EPYC, Intel Xeon).", "r²SCAN+rVV10 elastic constants in VASP, with no result: 300 s on 16 vCPUs (AMD EPYC).", "r²SCAN response to a field in VASP, with no result: 2,059 s on 16 vCPUs (AMD EPYC).", "r²SCAN+rVV10 force constants in VASP (100 atoms): 534 s on 16 vCPUs (AMD EPYC)."]}